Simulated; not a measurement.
{"formula": "CuTaN2", "space_group": "R-3m", "property": "band gap", "method": {"name": "HSE06, without phonons or spin–orbit coupling, but for the values that name the coupling", "program": "dft", "known_error": "In our tests on nine compounds of Cu with an early transition metal, HSE06 was usually too wide, by 0.3 eV on average, and in two such oxides of Ag it was within 0.25."}, "notes": ["The change that spin–orbit coupling makes to the gap is from HSE06 made self-consistent with it.", "Coordinates of k are in the reciprocal axes of the conventional cell."], "structure": {"cell": {"a": 3.139, "c": 17.389}, "sites": [["Cu", "3a", 0, 0, 0], ["Ta", "3b", 0, 0, 0.5], ["N", "6c", 0, 0, 0.1061]], "relaxed_in": "r²SCAN", "starting_structure": "a calculated one from the Materials Project"}, "values": {"band_gap_eV": 1.53, "gap_type": "indirect", "valence_top_at": "zone-boundary point k = (0, 0, 1.5)", "conduction_bottom_at": "zone-boundary point k = (0.5, 0, 0.5)", "least_direct_gap_eV": 1.75, "least_direct_gap_at": "zone-boundary point k = (0.5, 0, 0.5)", "band_gap_with_spin_orbit_eV": 1.45, "least_direct_gap_with_spin_orbit_eV": 1.74}, "measured": ["Measured: band gap 1.5 eV (delafossite, powder, diffuse reflectance).", "Measured: optical gap 1.5 eV (powder, diffuse reflectance)."], "ground_state": {"method": "r²SCAN", "program": "dft", "energy_above_hull_meV_per_atom": 149, "band_gap_eV": 0.75, "band_gap_with_spin_orbit_eV": 0.68, "magnetic_order": "none"}, "run_times": {"this_property": ["HSE06 single point with band energies, 2 runs (4 atoms): 6 s (81 k-points, bands at 2 k-points) and 12 s (432 k-points, bands at 4 k-points) on 16 vCPUs (AMD EPYC).", "HSE06+SOC single point with band energies (4 atoms, 81 k-points, bands at 2 k-points): 29 s on 16 vCPUs (Intel Xeon).", "Together these used 13 vCPU-minutes."]}}